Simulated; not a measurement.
{"formula": "Ca2NiSn2", "space_group": "Pmmn", "property": "relaxed structure and formation energy", "method": {"name": "r²SCAN", "program": "dft", "known_error": "On alloys and other crystals with few anions or none in our tests, it missed measured formation enthalpies by 0.05 eV per atom and volumes by 1.5% on average. Its competing phases and elements may have used one too. Put on one zero, their energies agreed within 0.13 meV per atom in nine of ten, but about one magnetic run in fifty ended in another state."}, "notes": ["A learned potential took the relaxation's first steps, and DFT finished it. No distortion of lower symmetry was looked for, except any that an order of spins or orbitals brings, so the crystal may be unstable against one.", "The values with spin–orbit coupling rest on a further run, with no atom moved. All the others leave it out.", "The hull is built from a list of measured and predicted phases of these elements, in the same method. Most of those were relaxed by a learned potential and then loosely by DFT, which in a few left the potential's cell as it was.", "In our tests the cohesive energies of 22 transition metals missed by 0.4 eV per atom on average, and a compound carries its elements' errors in proportion.", "The states at the Fermi level are averaged over about 0.1 eV.", "A label such as Ca1 counts that element's sites, in the structure's order.", "The formation energy is relative to fcc Ca, ferromagnetic fcc Ni and grey Sn.", "r²SCAN puts grey tin, the reference for Sn, about 0.1 eV per atom too far below white tin, the metal (against the real difference in Mehl et al., arXiv:2010.07168). So a metal's formation energy can be about 0.1 eV too high for each Sn atom, as our fit to measured intermetallics also finds, with a wide scatter. That changes its energy above the hull only where elemental Sn is a competing phase."], "values": {"formation_energy_eV_per_atom": -0.602, "energy_above_hull_meV_per_atom": 0, "cohesive_energy_eV_per_atom": 3.67, "band_gap_eV": 0.0, "states_at_fermi_level_per_eV_per_atom": 0.47, "unenhanced_sommerfeld_coefficient_mJ_per_K2_per_mol_of_atoms": 1.11, "density_g_per_cm3": 5.05, "volume_Å3_per_atom": 24.75, "magnetic_order": "none", "formation_energy_with_spin_orbit_eV_per_atom": -0.603, "band_gap_with_spin_orbit_eV": 0.0, "states_at_fermi_level_with_spin_orbit_per_eV_per_atom": 0.47, "dimensions_of_bonding": 3, "is_polar": false, "nearest_neighbours_Å": {"Ni–Sn": 2.54, "Sn–Sn": 2.93, "Ca–Ni": 3.11, "Ca–Sn": 3.11}, "neighbours": {"Ca1": "8 Sn (2 at 3.11, 4 at 3.26 and 2 at 3.37 Å), 6 Ni (2 at 3.31 and 4 at 3.35 Å) and 1 Ca at 3.65 Å", "Ca2": "2 Ni at 3.11 Å, 6 Sn (2 at 3.25 and 4 at 3.42 Å) and 5 Ca (1 at 3.65 and 4 at 3.92 Å)", "Ca3": "6 Sn (1 at 3.22, 2 at 3.25 and 3 at 3.35 Å), 2 Ni at 3.46 Å and 6 Ca (1 at 3.73, 3 at 3.92 and 2 at 3.94 Å)", "Ni": "4 Sn (2 at 2.54, 1 at 2.58 and 1 at 2.66 Å) and 6 Ca at 3.11 to 3.46 Å", "Sn1": "1 Sn at 2.93 Å and 8 Ca (2 at 3.25 and 6 at 3.35 Å)", "Sn2": "2 Ni at 2.58 Å (124° apart), 1 Sn at 2.93 Å and 6 Ca (2 at 3.11 and 4 at 3.25 Å)", "Sn3": "3 Ni (2 at 2.54 and 1 at 2.66 Å), 1 Sn at 3.19 Å and 6 Ca at 3.22 to 3.42 Å"}, "shortest_distances_of_other_pairs_Å": {"Ni–Ni": 3.71}, "lowest_mixture_of_other_formulas": [{"formula": "Ca3NiSn3", "space_group": "C2/m", "share_of_atoms": 0.933, "formation_energy_eV_per_atom": -0.645, "structure_is_from": "Alexandria"}, {"formula": "Ni", "share_of_atoms": 0.067}], "energy_above_that_mixture_meV_per_atom": 0}, "structure": {"origin_choice": 2, "cell": {"a": 4.584, "b": 9.829, "c": 10.988}, "sites": [["Ca", "2a", 0.25, 0.25, 0.0503], ["Ca", "2a", 0.25, 0.25, 0.718], ["Ca", "4e", 0.25, 0.0602, 0.3643], ["Ni", "4e", 0.25, 0.5185, 0.8685], ["Sn", "2b", 0.25, 0.75, 0.4913], ["Sn", "2b", 0.25, 0.75, 0.7584], ["Sn", "4e", 0.25, 0.5876, 0.1029]], "relaxed_in": "r²SCAN", "before_relaxation": {"source": "a calculated one from the Materials Cloud three-dimensional crystals database, as copied in the data set Massive Atomic Diversity", "space_group": "Pmmn", "origin_choice": 2, "cell": {"a": 4.548, "b": 9.728, "c": 10.871}, "sites": [["Ca", "2a", 0.25, 0.25, 0.0509], ["Ca", "2a", 0.25, 0.25, 0.7189], ["Ca", "4e", 0.25, 0.0593, 0.3644], ["Ni", "4e", 0.25, 0.5177, 0.8667], ["Sn", "2b", 0.25, 0.75, 0.4897], ["Sn", "2b", 0.25, 0.75, 0.7577], ["Sn", "4e", 0.25, 0.5886, 0.1017]]}}, "notes_on_the_results": {"notes": ["Another structure of this formula, one from OQMD in space group C2/m, is level with the crystal, and has nearly the same volume.", "No lower state came from starting with parallel or opposed spins."]}, "run_times": {"relaxation_and_ground_state": ["r²SCAN single point, 3 runs (20 atoms): from 21 s (72 k-points, light settings) to 34 s (24 k-points, spin-polarised) on 4 vCPUs (AMD EPYC), summing to 79 s.", "r²SCAN single point, 9 runs: from 15 s to 35 s (both of those: 20 atoms, 72 k-points, spin-polarised, light settings) on 16 vCPUs (AMD EPYC), summing to 3.7 min.", "r²SCAN relaxation (20 atoms, 84 k-points, 5 steps): 23 s on 16 vCPUs (AMD EPYC).", "r²SCAN single point with band energies (20 atoms, 96 k-points, bands at 117 k-points): 47 s on 16 vCPUs (AMD EPYC).", "r²SCAN single point with density of states (20 atoms, 63 k-points, 504-point k-mesh for the density of states): 35 s on 16 vCPUs (AMD EPYC).", "r²SCAN+SOC single point with density of states (20 atoms, 63 k-points, 504-point k-mesh for the density of states): 2.2 min on 16 vCPUs (AMD EPYC).", "Together these used 2.1 vCPU-hours."]}}